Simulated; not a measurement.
{"film": "amorphous In–Ga–Zn oxide (In:Ga:Zn = 1:4:1)", "defect": "one added H", "method": "Plane-wave PAW DFT in VASP 6.6.1, with the potentials In_d, Ga_d_GW, Zn, O and H, at 450 eV, in a periodic amorphous cell of about 72 metal atoms, made self-consistent at the one k-point (¼, ¼, ¼). Each run begins with a rough one in PBEsol, which in a charged cell gives a BRMIX warning, as it starts from neutral atoms. Every run is a single point at a structure that r²SCAN relaxed in our DFT code, in a cell that a learned potential had quenched. A defect's structure is a minimum from a search about one site. It needn't be the lowest there, nor its charge the stable one. The cell has one defect for about 100 O, and a uniform background cancels any charge. Its O are matched to the perfect film's by the least movement, which also names any vacant site, and a distance from the defect is from the nearest of that site and its H. r²SCAN and LAK are meta-GGAs, and HSE06 is a screened hybrid. A shift is a core electron's binding energy, as XPS sees it, less its element's mean in the perfect cell. An initial-state shift has no hole, and is that of the depth of r²SCAN's 1s level, for the metals too. A shift with the hole comes from the cost in total energy of taking an electron from one atom's O 1s, In 3d, Ga 2p or Zn 2p shell and out of the cell, while the valence electrons relax, without spin, and the atoms and the other core electrons are held. That cost less the 1s level's depth is set against its mean over eight O, or two atoms of that metal, drawn at random from the perfect cell, and the difference is added to the initial-state shift. A defect's cell is aligned with the perfect one on the levels of the half of the atoms that lie furthest from the defect. The atoms described are any hydroxyl's O, the nearest metal to any H on metal and, where electrons are trapped, the nearby metal or pair of metals whose spheres gain most s electrons in r²SCAN. Beside an H, those must also match the metals that hold the electrons in our DFT code. If that leaves no O or no metal, the most changed one is added, which is that within 4 Å whose 1s level the defect moves most, up or down. In, Ga and Zn count as bonded to O within 2.65, 2.35 and 2.5 Å, and to H within 2.45, 2.2 and 2.25, and H to O within 1.3.", "film's_making": "The film is modelled by 8 cubic, periodic and stoichiometric cells of 174 atoms, with no surface and no hydrogen of their own. A learned potential cooled each from a melt, at 10 K/ps from 1,900 to 700 K, at no pressure. r²SCAN relaxed the cells to zero pressure, though a cube keeps a shear stress of about 1 GPa, and aged them: it put a vacancy (neutral, and +2) or a proton at each O, or a hydride beside each metal atom, relaxed, undid that and relaxed again, and kept any form that was over 0.04 eV lower with no O–O or metal–metal bond. A wider search can still find lower ones. A sputtered or ALD film isn't made so, and its structure may differ.", "known_errors": "An initial-state shift can have the wrong sign beside a defect: in our first 450 or so defects, r²SCAN's hole added 0.4 to 1.0 eV at a hydroxyl, and took 0.3 to 1.0 eV from a metal with trapped electrons, 0.2 ± 0.1 from a hydride's metal and 0.1 ± 0.2 from an O beside a vacancy. Beside a charged defect that was alone, with no free carriers, the shifts would be roughly 0.2 eV higher for each positive charge and lower for each negative one, which can be 100% of them, and that isn't added. The few drawn atoms leave the zero of the shifts with a hole unsure by about 0.04 eV, or 8% of a shift of 0.5 eV. In five defects' cells, a cutoff of 600 eV or four k-points moved r²SCAN's shifts by at most 0.01 eV, or 2% of their mean size. Between gases, such shifts were within about 5% of those of PySCF with all electrons, though each metal had only two or three gases. No larger cell was tried, and no second code has repeated a film.", "lab_check": "Against hydroxyls' measured O 1s shifts in eight crystalline hydroxides and oxyhydroxides, r²SCAN's were 14% (0.16 eV) off on average, mostly too small, which passes our bar of 25%. LAK's and HSE06's were 12% off. In amorphous InGaZnO₄, ZnGa₂O₄ and ZnAl₂O₄, seven separations of O 1s from a metal's line, less the same in that metal's own oxide, were 92% (0.23 eV) off in r²SCAN, which misses that bar, though the sources themselves scatter by 0.1 to 0.3 eV. The shifts of metal–metal bonds in GaSe and InSe had the right sign and were 33% too small, but are too few for a test. No shift at a vacancy or a hydride was checked.", "series": "XPS shifts: added H atoms in amorphous In–Ga–Zn oxide (In:Ga:Zn = 1:4:1)", "cell": {"name": "cell 4, site 112", "atoms_with_no_defect": "In12 Ga48 Zn12 O102", "side_Å": 12.87, "film's_density_g/cm³": 5.53}, "charge": "+1", "hydrogen_is": "a hydroxyl", "atoms_within_4_Å_of_the_defect_or_described_below,_by_their_numbers_in_this_cell,_xyz_in_Å": "H 174: 0.00 0.00 0.00; O 124: -0.05 0.24 -0.94; Zn 68: -0.44 2.21 -0.85; O 106: -1.71 -1.55 0.85; In 7: 2.10 0.14 -1.65; In 10: -2.03 -1.44 -1.25; O 135: -1.67 2.26 0.86; Zn 69: -2.34 0.54 1.71; O 163: 2.58 1.75 -0.26; O 112: -0.90 0.43 3.04; O 167: -0.24 -3.14 -0.57; Ga 50: -0.39 -2.90 1.36; O 131: 1.38 -2.62 1.81; O 103: 2.90 -0.33 1.91; O 73: 1.62 -1.82 -2.52; O 173: -3.15 0.77 -1.34; Ga 37: 2.93 -1.98 0.94; O 134: 3.53 -0.88 -0.51; Ga 28: 1.40 -3.28 -1.41; O 120: 0.91 3.39 -1.61", "atoms": [{"line": "O 1s of atom 124", "is": "a hydroxyl's O", "neighbours_(and_how_many_O_each_metal_has)": "Zn at 2.01 Å (4 O), In at 2.27 Å (5 O), In at 2.62 Å (7 O); H at 0.970 Å", "from_the_defect_Å": 0.97, "in_the_perfect_film": "Zn at 1.91 Å (4 O), In at 2.11 Å (5 O), In at 2.19 Å (6 O)", "moved_from_there_Å": 0.34, "initial-state_shift_in_r²SCAN_eV": 1.32, "of_which_the_change_from_the_perfect_film_eV": 1.72, "shift_with_the_hole_eV": {"r²SCAN": 1.83, "LAK": 1.98, "HSE06": 1.88}}, {"line": "Zn 2p of atom 68", "is": "the most changed metal within 4 Å", "neighbours": "O at 1.94, 1.98, 2.01 and 2.10 Å; nearest metal Ga at 2.90 Å", "from_the_defect_Å": 2.41, "in_the_perfect_film": "O at 1.91, 2.00, 2.00 and 2.20 Å; nearest metal Ga at 2.86 Å", "moved_from_there_Å": 0.23, "initial-state_shift_in_r²SCAN_eV": 0.49, "of_which_the_change_from_the_perfect_film_eV": 0.36, "shift_with_the_hole_eV": {"r²SCAN": 0.58, "LAK": 0.61, "HSE06": 0.61}}], "other_atoms_within_4_Å": {"columns": "the atom (and its neighbours), its distance from the defect in Å, its initial-state shift in r²SCAN, and the change in that from the perfect film, in eV", "rows": ["O 106 (In2GaZn) 2.46 0.28 0.17", "In 7 (5 O) 2.68 0.03 0.35", "In 10 (7 O, was 6 O) 2.78 0.38 0.34", "O 135 (Ga2Zn2) 2.94 0.55 0.18", "Zn 69 (5 O, was 4 O) 2.94 0.44 0.20", "O 163 (In3) 3.13 -0.56 0.14", "O 112 (Ga2Zn) 3.20 0.34 0.11", "O 167 (In2Ga2, was InGa2) 3.20 0.17 0.27", "Ga 50 (5 O) 3.23 -0.07 0.13", "O 131 (Ga2Zn) 3.47 -0.23 0.07", "O 103 (InGa2) 3.49 -0.56 0.10", "O 73 (InGa2) 3.51 0.09 0.23", "O 173 (In2Ga2) 3.51 -0.11 0.17", "Ga 37 (5 O) 3.66 -0.63 0.06", "O 134 (In2Ga) 3.67 -0.48 0.11", "Ga 28 (4 O) 3.84 -0.27 0.18", "O 120 (InGaZn2) 3.86 0.02 0.18"]}, "initial-state_shifts_in_r²SCAN_of_the_cell's_101_O_other_than_a_hydroxyl's": {"mean_change_from_the_perfect_film_of_the_11_within_4_Å_eV": 0.16, "greatest_eV": {"here": 0.88, "at_the_same_sites_in_the_perfect_film": 0.89}, "number_over_+0.8_eV": {"here": 4, "at_the_same_sites_in_the_perfect_film": 3}}, "rough_addition_to_the_shifts_beside_the_defect_if_it_were_alone,_with_no_background_or_free_carriers,_as_a_point_charge_in_the_film's_calculated_static_permittivity_eV": 0.22, "mean_seconds_for_one_hole_on_16_vCPUs,_with_the_last_two_starting_from_r²SCAN's_orbitals": {"the start in PBEsol": 1120, "r²SCAN": 606, "LAK": 550, "HSE06": 4022}, "run_times": ["r²SCAN ground state, with core levels and field gradients, in VASP, 2 runs (174 to 175 atoms): 725 to 909 s each on 16 vCPUs (AMD EPYC, Intel Xeon).", "single points with a core hole in r²SCAN, then LAK, then HSE06, in VASP, 2 runs (175 atoms): 6,126 to 6,476 s each on 16 vCPUs (AMD EPYC).", "LAK ground state, with core levels and field gradients, in VASP (175 atoms): 729 s on 16 vCPUs (Intel Xeon).", "HSE06 ground state, with core levels and field gradients, in VASP (175 atoms): 4,568 s on 16 vCPUs (AMD EPYC)."]}